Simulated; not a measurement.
{"film": "amorphous CaMgSi₂O₆", "guest": "Zn", "charge": "+2", "method": "Plane-wave PAW DFT in our DFT code, at Γ, in fixed periodic cells with one added atom of the guest. Many starts were proposed by a learned potential, and r²SCAN found every structure here, with a cutoff of 330 eV, coarse grids and a held total spin. Energies are single points at those structures, with a free spin and the program's search for lower electronic states, in r²SCAN, r²SCAN+rVV10 and PBEsol at 570 eV, and in HSE06 and DD-PBE0 at 510 eV. (The cutoffs are smooth, and the program's warnings quote their upper ends, 10% higher.) Another method may prefer another site, spin or path than r²SCAN's. DD-PBE0 is PBE0 with 1/ε∞ of exact exchange, here 0.38. A full shell with a wide gap was tested for a magnetic state only in r²SCAN. There is no spin–orbit coupling, and no thermal or zero-point term. A cell's highest filled and lowest empty Kohn–Sham levels are given where they lie at the guest, shifted for its images, which can put them outside the gap.", "cells": "The film is modelled by 6 periodic cells, with no surface, which were chosen from 8 for a low energy, a wide gap and few dangling bonds. First the learned potential PET-MAD-S 1.6 quenched them from the melt at a median rate of about 70 K/ps, with springs to keep hot anions from pairing. r²SCAN, in an earlier build of our DFT code, then aged each by keeping whichever of over 100 local disturbances lowered it, and r²SCAN+rVV10 relaxed it to zero stress. This record uses 2 of them.", "check_against_measurements": "This film and charge haven't been checked. In the method's main check, which it missed, singly charged ions' barriers in SiO₂ and As₂Se₃ were about a quarter too low. Six looser comparisons were from 56% too low to 31% too high, and four disputed or doubtful measurements were missed by factors of 2 to 9.", "known_errors": "Cells' barriers scatter by a median 21% of their mean. A missed chain leaves a barrier too high, and a missed site too low. Searched twice as hard from another seed, 11 barriers under 2.8 eV moved by a mean of 7% (37% at worst). Higher ones are usually too high: 11 moved by a mean of 12% (39% at worst), mostly downwards. The RPA, at r²SCAN's structures, differed from 113 full shells' barriers by a mean of 4%, and VASP's r²SCAN from 14 barriers by 1%. In cells four times as large, 9 barriers at charge +1 moved by a mean of 1.4%, and 3 other saddles weren't found again. Real films have rarer and deeper traps, and other defects, than a few small cells do.", "film_alone": {"atoms_in_a_cell": {"Ca": 11, "Mg": 11, "O": 66, "Si": 22}, "density_g_per_cm3": 2.88, "r²SCAN_permittivity_at_Γ_as_a_median_of_three_cells": {"static": 7.91, "optical": 2.63}, "gap_at_Γ_eV": {"r²SCAN": 4.8, "r²SCAN+rVV10": 4.7, "PBEsol": 4.13, "HSE06": 5.9, "DD-PBE0": 7.95}}, "definitions": "A cell's barrier is the highest top on the lowest chain of hops found that takes the guest from its lowest site to a site at least 10 Å away, and counts from the lowest site. The search, in r²SCAN, pulled the guest from the low sites in many directions, ran elastic bands between some of them, converged the saddles that mattered, and relaxed to both sides of each. The other methods were run only at the first site and r²SCAN's one or two highest tops, so they can miss their own highest. It's that atom's own barrier, with no field and no other defect. The charge is the whole cell's, and the barrier has no correction for its images. The film's strain energy is that of its atoms as they stand, with the guest taken away, over the untouched film. Its lasting change compares the last site with the first, each emptied and relaxed. Two of the film's atoms count as bonded up to 0.33 Å over their covalent radii's sum, unless both are Si, Ge, B or P and they share two or more N, O or C neighbours. A bond is listed as broken or made only if their distance also changes by over 0.5 Å, and a metal's contacts with metals, Si or Ge aren't listed.", "this_charge's_mean_energy_over_the_stablest_at_mid-gap_eV": {"r²SCAN": 0.0, "HSE06": 0.0}, "mean_barrier_eV": {"r²SCAN": 2.07, "r²SCAN+rVV10": 2.06, "PBEsol": 1.99, "HSE06": 2.12, "DD-PBE0": 2.12}, "methods_spread_percent_of_r²SCAN's": 6, "methods_agree_on_the_cells'_order": true, "rates": {"about": "log₁₀ of the rate a second of such a move, from each method's mean barrier, with an assumed prefactor of 10¹³ a second, no field, and the film and the charge unchanged. An error of 0.2 eV is 1.5 powers of ten at 400 °C.", "100 °C": {"r²SCAN": -15.0, "r²SCAN+rVV10": -14.8, "PBEsol": -13.9, "HSE06": -15.6, "DD-PBE0": -15.6, "r²SCAN's_slowest_and_fastest_cells": [-15.3, -14.6]}, "400 °C": {"r²SCAN": -2.5, "r²SCAN+rVV10": -2.4, "PBEsol": -1.9, "HSE06": -2.9, "DD-PBE0": -2.9, "r²SCAN's_slowest_and_fastest_cells": [-2.7, -2.3]}}, "by_cell": {"cell 1": {"search": "184 pulls and 8 bands met 76 sites and 21 converged saddles, in 6,973 force calls, of which the last 3,779 gained little or nothing.", "barrier_eV": {"r²SCAN": 2.04, "r²SCAN+rVV10": 2.05, "PBEsol": 1.83, "HSE06": 2.02, "DD-PBE0": 1.99}, "r²SCAN": {"lowest_site": {"film's_bonds_changed": {"broken": {"Ca–O": 4}, "made": {"Ca–O": 3}}, "neighbours_Å": "O 1.96, O 1.97, O 1.99, O 2.06", "guest's_Bader_charge_e": 1.36, "cell's_moment_μB": 0, "film's_strain_energy_eV": 3.28}, "highest_top": {"distance_from_the_lowest_site_Å": 9.9, "film's_bonds_changed_since_then": {"broken": {"Ca–O": 6, "Mg–O": 1}, "made": {"Ca–O": 8, "Mg–O": 1}}, "guest's_Bader_charge_e": 1.3, "cell's_moment_μB": 0, "film's_strain_energy_eV": 3.86}, "hops": [{"top_eV": 0.77, "neighbours_at_the_top_Å": "O 1.97, O 1.99, O 2.02", "next_site_eV": 0.5, "neighbours_there_Å": "O 1.98, O 2.00, O 2.10, O 2.10", "guest_moves_Å": 2.9, "film's_largest_move_Å": 1.9, "lesser_sites_passed": 2}, {"top_eV": 1.96, "neighbours_at_the_top_Å": "O 1.90, O 1.91, O 2.13, O 2.31", "next_site_eV": 0.84, "neighbours_there_Å": "O 1.90, O 1.98, O 2.00, O 2.06", "guest_moves_Å": 4.9, "film's_largest_move_Å": 1.0, "lesser_sites_passed": 3}, {"top_eV": 2.02, "neighbours_at_the_top_Å": "O 1.77, O 1.83, O 2.08", "neighbours_there_Å": "O 1.84, O 1.91, O 1.97, O 2.06, Ca 3.08", "guest_moves_Å": 2.0, "film's_largest_move_Å": 1.1, "lesser_sites_passed": 1}, {"top_eV": 2.04, "next_site_eV": 1.77, "neighbours_there_Å": "O 1.88, O 1.96, O 2.01, O 2.03, Ca 2.77", "guest_moves_Å": 1.8, "film's_largest_move_Å": 1.8}], "film's_bonds_changed_at_the_end": {"broken": {"Ca–O": 6, "Mg–O": 2}, "made": {"Ca–O": 6, "Mg–O": 2}}, "lasting_change_in_the_film_eV": -0.08}}, "cell 2": {"search": "10 paths that a learned potential proposed, 1511 pulls (36 of them drawing together atoms of the film that had lost a bond) and 36 bands met 367 sites and 120 converged saddles, in 50,292 force calls, of which the last 5,102 gained little or nothing. It had gone on from a lower site that was found after it first ended.", "barrier_eV": {"r²SCAN": 2.09, "r²SCAN+rVV10": 2.06, "PBEsol": 2.15, "HSE06": 2.21, "DD-PBE0": 2.25}, "r²SCAN": {"lowest_site": {"film's_bonds_changed": {"broken": {"Ca–O": 13, "Mg–O": 6, "Si–O": 1}, "made": {"Ca–O": 14, "Mg–O": 9, "Si–O": 1}}, "neighbours_Å": "O 1.85, O 1.93, O 1.96, O 2.19", "guest's_Bader_charge_e": 1.34, "cell's_moment_μB": 0, "film's_strain_energy_eV": 3.57}, "highest_top": {"distance_from_the_lowest_site_Å": 2.4, "film's_bonds_changed_since_then": {"broken": {"Ca–O": 14, "Mg–O": 9, "Si–O": 2}, "made": {"Ca–O": 18, "Mg–O": 7, "Si–O": 1}}, "neighbours_Å": "O 1.90, O 1.92, O 1.93, O 2.13", "guest's_Bader_charge_e": 1.37, "cell's_moment_μB": 0, "film's_strain_energy_eV": 3.99, "atoms_within_3.6_Å_of_the_guest_xyz": "O 1.55 -0.14 1.09; O -1.36 0.18 1.35; O 0.39 -0.86 -1.69; O -0.47 1.45 -1.50; O -2.02 -1.60 -0.23; Si -0.45 0.26 -2.58; Si -2.74 -0.35 0.40; Mg 2.75 1.12 0.01; Si -1.21 1.42 2.44; Ca 0.24 -1.33 2.89; Si 0.73 -2.43 -2.05; O 1.69 2.75 -0.70; O -3.14 0.84 -0.62; O 0.19 1.10 3.14; Si 2.91 -0.63 1.91"}, "hops": [{"neighbours_there_Å": "O 1.82, O 1.90, O 2.01, O 2.19", "guest_moves_Å": 0.3, "film's_largest_move_Å": 1.6, "lesser_sites_passed": 1}, {"neighbours_at_the_top_Å": "O 1.90, O 1.99, O 2.03, O 2.20", "neighbours_there_Å": "O 1.91, O 1.99, O 2.07, O 2.35, O 2.37", "guest_moves_Å": 1.5, "film's_largest_move_Å": 2.5, "lesser_sites_passed": 8}, {"neighbours_at_the_top_Å": "O 1.90, O 1.92, O 1.93, O 2.13", "neighbours_there_Å": "O 1.86, O 1.97, O 2.04, O 2.29, O 2.36", "guest_moves_Å": 5.2, "film's_largest_move_Å": 2.1, "lesser_sites_passed": 8}, {"neighbours_there_Å": "O 1.98, O 2.00, O 2.03, O 2.03", "guest_moves_Å": 3.0, "film's_largest_move_Å": 1.3, "lesser_sites_passed": 1}, {"neighbours_at_the_top_Å": "O 1.88, O 2.02, O 2.03, O 2.28", "guest_moves_Å": 2.7, "film's_largest_move_Å": 1.7, "lesser_sites_passed": 2}, {"neighbours_at_the_top_Å": "O 1.80, O 1.90, O 2.07, Ca 2.88", "neighbours_there_Å": "O 1.83, O 1.93, O 2.06, O 2.14, O 2.35, Ca 2.75", "guest_moves_Å": 3.1, "film's_largest_move_Å": 1.8, "lesser_sites_passed": 2}], "film's_bonds_changed_at_the_end": {"broken": {"Ca–O": 14, "Mg–O": 10, "Si–O": 2}, "made": {"Ca–O": 17, "Mg–O": 9, "Si–O": 1}}, "lasting_change_in_the_film_eV": -0.24}}}, "run_times": ["further relaxations at one charge, in r²SCAN at the searches' cutoff, in our DFT code, 2 runs (111 atoms): 2,260 to 2,427 s each on 8 vCPUs (Intel Xeon).", "a stretch of the search for hops, in r²SCAN at the searches' cutoff, in our DFT code, 4 runs (111 atoms): 2,229 to 7,544 s each on 16 vCPUs (AMD EPYC, Intel Xeon).", "single points in r²SCAN, with the search for lower states, in our DFT code, 9 runs (110 to 111 atoms): 67 to 680 s each on 8 vCPUs (AMD EPYC, AMD EPYC 9755, Intel Xeon).", "single points in r²SCAN, then r²SCAN+rVV10, then PBEsol, with the search for lower states, in our DFT code, 6 runs (111 atoms): 78 to 194 s each on 8 vCPUs (AMD EPYC, AMD EPYC 9755, Intel Xeon).", "single points in HSE06, then DD-PBE0, with the search for lower states, in our DFT code, 6 runs (111 atoms): 15 to 27 s each on one H100.", "relaxations of the film with the guest taken out, in r²SCAN at the searches' cutoff, in our DFT code, 3 runs (110 atoms): 134 to 410 s each on 4 vCPUs (AMD EPYC, AMD EPYC 9755).", "a stretch of the search for hops, in r²SCAN at the searches' cutoff, in our DFT code, 4 runs (111 atoms): 343 to 2,198 s each on one H100.", "searches for saddles and their ends with a learned potential, and not DFT, 2 runs (111 atoms): 207 to 365 s each on one shared H100.", "saddles from proposed paths, in r²SCAN at the searches' cutoff, in our DFT code (111 atoms): 148 s on one H100.", "bands that could complete a lower chain, in r²SCAN at the searches' cutoff, in our DFT code, 2 runs (111 atoms): 22 to 54 s each on one H100."]}